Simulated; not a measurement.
{"formula": "AlPSe3S", "space_group": "P1", "property": "surface energy and band edges", "of": {"face": "(-1 1 1)", "terminations": ["Se0.5S (out of SeS), with Se at 0.09 Å and AlP at 0.73 Å beneath it as cut", "0.5 Se (out of SeS), with Se at 0.13 Å beneath it as cut"]}, "method": {"name": "r²SCAN+rVV10 on a slab", "program": "dft"}, "notes": ["The cut shares one plane's atoms unevenly between the two sides, and a face that ends in a whole plane can have very different values.", "The cut breaks 3.1 Al–Se (2.40 to 2.41 Å) and 1.0 P–Se (2.22 Å) bonds per nm², for the two new faces together.", "The slab's two sides differ, so its energy and stress are their means, and any pair of numbers is in the order of the terminations.", "The slab is bare and stoichiometric. A learned potential (PET-OMat) chose its cut.", "The remaining notes are on the crystal's structure and ground state.", "The gap in r²SCAN+rVV10 is typically 20 to 30% too narrow, by our tests."], "caution": "Some of these results are doubtful; see the notes after them.", "structure": {"cell": {"a": 5.7, "b": 5.774, "c": 6.051, "alpha": 61.62, "beta": 62.75, "gamma": 89.98}, "sites": [["Al", "1a", 0, 0, 0], ["P", "1a", 0.7588, 0.2481, 0.5092], ["Se", "1a", 0.1212, 0.1493, 0.2516], ["Se", "1a", 0.4078, 0.8826, 0.7619], ["Se", "1a", 0.6384, 0.5944, 0.2527], ["S", "1a", 0.8559, 0.345, 0.7494]], "relaxed_in": "r²SCAN+rVV10", "starting_structure": "a calculated one from the Open Quantum Materials Database", "slab": {"atoms": 84, "thickness_A": 21.3, "surface_cell": {"a": 6.06, "b": 16.23, "gamma": 88.9}}}, "values": {"mean_surface_energy_J_per_m2": null, "ionisation_energy_eV": null, "electron_affinity_eV": null}, "ground_state": {"method": "r²SCAN+rVV10", "program": "dft", "energy_above_hull_meV_per_atom": 10, "magnetic_order": "none"}, "notes_on_the_results": {"notes": ["As cut, the slab has an electric field inside, from a polar cut or from charge that passes between its sides, and it wasn't relaxed. Another termination of this face needn't have one. Such a field tilts a slab's levels, and makes its energy depend on its thickness. So its figures are unreliable, and none is given as a value."], "on_the_method": {"known_error": "None applies, since it gives no value."}}, "run_times": {"this_property": ["The learned potential PET-OMat, first guess at the structure, which DFT may not use (6 atoms): 9 s on 4 vCPUs (Intel Xeon).", "The learned potential PET-OMat, screening and relaxations of candidate slabs, 6 runs (at most 128 atoms): from 61 s (1 face) to 2.6 min (12 faces) on 16 vCPUs, summing to 9.4 min.", "r²SCAN+rVV10 single point, 39 runs: from 6 s (12 atoms, 64 k-points) to 4.8 min (84 atoms, 36 k-points, cell with vacuum) on 16 vCPUs, summing to 38 min.", "r²SCAN+rVV10 single point, 7 runs: from 10 s (6 atoms, 96 k-points) to 16 s (12 atoms, 54 k-points) on 4 vCPUs (AMD EPYC), summing to 80 s.", "r²SCAN+rVV10 relaxation in a fixed cell, 6 runs (cell with vacuum): from 26 s (30 atoms, 6 k-points, 8 steps) to 64 s (48 atoms, 4 k-points, 8 steps) on 16 vCPUs (AMD EPYC), summing to 4.3 min.", "r²SCAN+rVV10 single point with band energies, 3 runs (cell with vacuum): from 68 s (42 atoms, 12 k-points, bands at 22 k-points) to 2.2 min (72 atoms, 9 k-points, bands at 20 k-points) on 16 vCPUs (AMD EPYC), summing to 4.7 min.", "r²SCAN+rVV10 single point with band energies, 2 runs (6 atoms, bands at 1 k-point): 8 s (48 k-points) and 10 s (4×4×4 k-mesh) on 4 vCPUs (AMD EPYC).", "HSE06 single point with band energies (6 atoms, 4×4×4 k-mesh, bands at 2 k-points): 15 s on 16 vCPUs (AMD EPYC).", "HSE06 single point, 3 runs (cell with vacuum): from 44 s (30 atoms, 4 k-points) to 87 s (48 atoms, 4 k-points) on 16 vCPUs (AMD EPYC), summing to 3.3 min.", "Together these used 16 vCPU-hours.", "These runs were for 12 cuts of its faces together."]}}